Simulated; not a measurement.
{"formula": "NaSbS2", "space_group": "C2/c", "property": "relaxed structure and ground state", "method": {"name": "BEEF-vdW", "program": "VASP 6.6.1", "in_general": "The crystal is relaxed with density functional theory in VASP, a plane-wave PAW code, using BEEF-vdW, a nonlocal van der Waals functional that was trained on molecules, solids and surfaces, with spin. DFT starts from a learned potential's guess (PET-MAD or PET-OMat) where that lies near the starting structure, and from the starting structure too where the guess goes far. A few collinear magnetic orders are tried wherever a moment survives, and the relaxation keeps the starting symmetry unless such an order lowers it. All this is at 0 K, for perfectly ordered crystals, without zero-point energy, spin–orbit coupling or a Hubbard U. VASP gives the energies, forces and stresses, and our own optimiser moves the atoms and the cell, with the stress corrected for the finite cutoff.", "caveats": ["It was published in P-1, but has C2/c within 0.1 Å."]}, "structure": {"cell": {"a": 8.295, "b": 8.46, "c": 6.952, "beta": 124.37}, "sites": [["Na", "4e", 0, 0.1312, 0.25], ["Sb", "4e", 0, 0.5968, 0.25], ["S", "8f", 0.2231, 0.407, 0.2407]], "relaxed_in": "BEEF-vdW", "starting_structure": "a measured one from the Crystallography Open Database", "before_relaxation": {"space_group": "P-1", "cell": {"a": 5.825, "b": 5.828, "c": 6.833, "alpha": 113.46, "beta": 113.48, "gamma": 90.07}, "sites": [["Na", "2i", 0.1338, 0.3684, 0.2495], ["Sb", "2i", 0.3972, 0.1027, 0.75], ["S", "2i", 0.1907, 0.8681, 0.2594], ["S", "2i", 0.3681, 0.6909, 0.7601]]}}, "values": {"volume_Å3_per_atom": 25.17, "density_g_per_cm3": 3.45, "formation_energy_eV_per_atom": -0.732, "band_gap_eV": 1.12, "least_direct_gap_eV": 1.19, "magnetic_order": "none"}, "measured": ["Measured at an unlisted temperature, in space group P-1: a = 5.825 Å, b = 5.828 Å, c = 6.833 Å, α = 113.46°, β = 113.48° and γ = 90.07° (Zhurnal Strukturnoi Khimii 20, 148, 1979; COD 1530128). The relaxed volume is 5.1% larger. The relaxed crystal is more symmetric than the measured one: its cell's shape differs by strains of up to 1.1%, and its atoms are displaced by up to 0.05 Å."], "notes_on_the_results": {"notes": ["Relaxed NaSbS₂: space group C2/c, 8 atoms in the primitive cell, 25.17 Å³ per atom, 3.45 g/cm³", "The crystal began in space group P-1 with 8 atoms in the primitive cell, and ended within 0.03 Å of this higher symmetry.", "Neighbours: Na has 6 S (2 at 2.95, 2 at 2.96 and 2 at 3.00 Å) [NaS₆ octahedron, angles 78 to 100°]. Sb has 4 S (2 at 2.48 and 2 at 2.82 Å, the nearest two 99° apart) [SbS₄, with angles of 87, 92, 99 and 179°]. S has 2 Sb at 2.48 and 2.82 Å and 3 Na (1 at 2.95, 1 at 2.96 and 1 at 3.00 Å). The shortest Sb–Sb distance is 3.84 Å and Na–Sb 3.94 Å.", "DFT ends in this structure both from the starting structure and from a learned potential's guess.", "Formation energy: −0.732 eV per atom, from bcc Na (space group Im-3m), rhombohedral Sb (space group R-3m) and orthorhombic S₈ (space group Fddd).", "Magnetism: no moments survive from a start with parallel spins.", "Band gap (BEEF-vdW): 1.12 eV, indirect, from the zone-boundary point k = (0, 1, 0) to a point near k = (0.98, 0, −0.5). The least direct gap is 1.19 eV, at the zone-boundary point k = (0, 1, 0). Here k is in the reciprocal axes of the conventional cell."]}, "run_times": {"this_calculation": ["VASP, BEEF-vdW single point, 2 runs (8 atoms, spin-polarised, light settings): 58 s (36 k-points) and 64 s (3×3×3 k-mesh) on 16 vCPUs (AMD EPYC).", "The learned potential PET-OMat, finite-difference Hessian to precondition DFT's relaxation, 3 runs (8 atoms): 11 to 14 s each on 4 vCPUs (AMD EPYC), summing to 38 s.", "VASP, BEEF-vdW relaxation, 3 runs (8 atoms): from 57 s (3×3×3 k-mesh, 4 steps) to 6.8 min (120 k-points, 4 steps) on 16 vCPUs, summing to 12 min.", "VASP, BEEF-vdW single point with band energies (8 atoms, 48 k-points, bands at 193 k-points): 3.5 min on 16 vCPUs (AMD EPYC).", "Together these used 4.7 vCPU-hours."]}}